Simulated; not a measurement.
{"material": "amorphous NbScO₄ on GaN", "family": "amorphous insulators on GaN and silicon carbide", "design": {"channel": "GaN", "host": "Sc", "guest": "Nb", "share": 0.5, "nitrogen": 0}, "what": "one periodic stack of amorphous NbScO₄ and GaN(0001), with two interfaces", "formula": "Ga120Nb18Sc18H18N120O81", "method": "Quenched from the melt with the learned potential PET-MAD, and partly relaxed in r²SCAN with the channel's inner planes held. The barriers use this stack's line-up, HSE06 edges for the channel, and dielectric-dependent PBE0 edges for the vibrating glass. The channel is two mirrored halves, whose backs are capped with hydrogen and face each other across a gap.", "check_against_measurements": {"summary": "Barriers for holes were compared with 18 photoemission values from three groups, mostly of simple oxides on GaN. A change of insulator within one group's values was 0.63 eV off, against 1.03 eV for predicting no change, but among the metal oxides alone it was hardly better than predicting no change. Barriers for electrons failed the same check (1.6 eV off, no better than no change), and oxynitrides, the interface's own dipole and the other properties are unchecked.", "properties": {"barrier for holes": {"bar": "missed, with an error in a change of 0.63 eV, where 0.5 was allowed and predicting no change gives 1.03", "least_change_taken_as_resolved": "0.65 eV"}}, "failed": {"barrier for electrons": "an error in a change of 1.63 eV, against a bar of 0.50 and 1.60 for predicting no change"}}, "known_limit": "Against 12 measured cases on GaN and SiC, ten of this method's conduction edges were within about 0.8 eV, as often high as low. MgO's was about 3 eV too low, and that of an oxide of Al and Ti 1.5 eV too high. So a change in the barrier for electrons between insulators was no better than predicting none.", "caveats": ["By our own rule, a cell is partly crystallised if its cations' strongest Bragg peak is over half a perfect crystal's. Glassy ones have 0.15 to 0.4 of it, and some lie between.", "The hybrid's gaps of these glasses can miss those of real films by about 2 eV either way. Silica's is 9.9 eV against a measured 8.9 (Afanas'ev and Stesmans, 2000), and MgO's barriers on GaN are 2.3 eV for holes and 0.1 for electrons, against a measured 1.2 and 2.8 (Supardan and colleagues, 2019)."], "quench_ps": 13.8, "partly_crystallised": false, "strongest_bragg_peak_of_the_cations": 0.384, "barriers_ev": {"electrons": 1.319, "holes": 1.063}, "r2scan_gap_at_one_k_point_ev": 2.247, "largest_force_left_ev_angstrom": 0.271, "structure_from_learned_potential": {"lattice_angstrom": [[9.567, 5.524, 0.0], [-9.567, 5.524, 0.0], [0.0, 0.0, 47.453]], "sites_fractional": [["Ga", 0.9999, 0.4984, 0.5894], ["Ga", 0.1603, 0.8304, 0.5895], ["Ga", 0.9931, 0.9981, 0.59], ["Ga", 0.1654, 0.3322, 0.5904], ["Ga", 0.3285, 0.6686, 0.5918], ["Ga", 0.3226, 0.1622, 0.5904], ["Ga", 0.494, 0.494, 0.594], ["Ga", 0.6587, 0.8335, 0.5915], ["Ga", 0.4934, 0.0016, 0.593], ["Ga", 0.6641, 0.3347, 0.5921], ["Ga", 0.8293, 0.6662, 0.5899], ["Ga", 0.8309, 0.1686, 0.5919], ["N", 0.1639, 0.6662, 0.5765], ["N", 0.3284, 0.9985, 0.5777], ["N", 0.1587, 0.1641, 0.5765], ["N", 0.3329, 0.5023, 0.579], ["N", 0.4936, 0.8359, 0.5778], ["N", 0.4948, 0.3301, 0.5785], ["N", 0.6578, 0.6641, 0.579], ["N", 0.8257, 0.9996, 0.578], ["N", 0.6619, 0.1662, 0.5789], ["N", 0.8316, 0.4985, 0.5776], ["N", 0.9949, 0.8326, 0.577], ["N", 0.9983, 0.3307, 0.5771], ["Ga", 0.1669, 0.6666, 0.536], ["Ga", 0.3335, 0.9999, 0.5366], ["Ga", 0.1657, 0.1663, 0.5359], ["Ga", 0.334, 0.5009, 0.5372], ["Ga", 0.4989, 0.834, 0.5369], ["Ga", 0.4997, 0.3333, 0.537], ["Ga", 0.6645, 0.6661, 0.5372], ["Ga", 0.832, 0.0001, 0.5367], ["Ga", 0.6658, 0.1664, 0.5373], ["Ga", 0.8331, 0.4994, 0.5365], ["Ga", 0.9995, 0.8333, 0.5361], ["Ga", 0.9998, 0.3326, 0.5363], ["N", 0.0, 0.5, 0.5231], ["N", 0.1667, 0.8333, 0.5231], ["N", 0.0, 0.0, 0.5231], ["N", 0.1667, 0.3333, 0.5231], ["N", 0.3333, 0.6667, 0.5231], ["N", 0.3333, 0.1667, 0.5231], ["N", 0.5, 0.5, 0.5231], ["N", 0.6667, 0.8333, 0.5231], ["N", 0.5, 0.0, 0.5231], ["N", 0.6667, 0.3333, 0.5231], ["N", 0.8333, 0.6667, 0.5231], ["N", 0.8333, 0.1667, 0.5231], ["Ga", 0.0, 0.5, 0.4818], ["Ga", 0.1667, 0.8333, 0.4818], ["Ga", 0.0, 0.0, 0.4818], ["Ga", 0.1667, 0.3333, 0.4818], ["Ga", 0.3333, 0.6667, 0.4818], ["Ga", 0.3333, 0.1667, 0.4818], ["Ga", 0.5, 0.5, 0.4818], ["Ga", 0.6667, 0.8333, 0.4818], ["Ga", 0.5, 0.0, 0.4818], ["Ga", 0.6667, 0.3333, 0.4818], ["Ga", 0.8333, 0.6667, 0.4818], ["Ga", 0.8333, 0.1667, 0.4818], ["N", 0.1667, 0.6667, 0.4683], ["N", 0.3333, 1.0, 0.4683], ["N", 0.1667, 0.1667, 0.4683], ["N", 0.3333, 0.5, 0.4683], ["N", 0.5, 0.8333, 0.4683], ["N", 0.5, 0.3333, 0.4683], ["N", 0.6667, 0.6667, 0.4683], ["N", 0.8333, 1.0, 0.4683], ["N", 0.6667, 0.1667, 0.4683], ["N", 0.8333, 0.5, 0.4683], ["N", 0.0, 0.8333, 0.4683], ["N", 1.0, 0.3333, 0.4683], ["Ga", 0.1667, 0.6667, 0.4271], ["Ga", 0.3333, 1.0, 0.4271], ["Ga", 0.1667, 0.1667, 0.4271], ["Ga", 0.3333, 0.5, 0.4271], ["Ga", 0.5, 0.8333, 0.4271], ["Ga", 0.5, 0.3333, 0.4271], ["Ga", 0.6667, 0.6667, 0.4271], ["Ga", 0.8333, 1.0, 0.4271], ["Ga", 0.6667, 0.1667, 0.4271], ["Ga", 0.8333, 0.5, 0.4271], ["Ga", 0.0, 0.8333, 0.4271], ["Ga", 1.0, 0.3333, 0.4271], ["N", 0.0, 0.5, 0.4136], ["N", 0.1667, 0.8333, 0.4136], ["N", 0.0, 0.0, 0.4136], ["N", 0.1667, 0.3333, 0.4136], ["N", 0.3333, 0.6667, 0.4136], ["N", 0.3333, 0.1667, 0.4136], ["N", 0.5, 0.5, 0.4136], ["N", 0.6667, 0.8333, 0.4136], ["N", 0.5, 0.0, 0.4136], ["N", 0.6667, 0.3333, 0.4136], ["N", 0.8333, 0.6667, 0.4136], ["N", 0.8333, 0.1667, 0.4136], ["Ga", 0.0, 0.5, 0.3723], ["Ga", 0.1667, 0.8333, 0.3723], ["Ga", 0.0, 0.0, 0.3723], ["Ga", 0.1667, 0.3333, 0.3723], ["Ga", 0.3333, 0.6667, 0.3723], ["Ga", 0.3333, 0.1667, 0.3723], ["Ga", 0.5, 0.5, 0.3723], ["Ga", 0.6667, 0.8333, 0.3723], ["Ga", 0.5, 0.0, 0.3723], ["Ga", 0.6667, 0.3333, 0.3723], ["Ga", 0.8333, 0.6667, 0.3723], ["Ga", 0.8333, 0.1667, 0.3723], ["N", 0.1667, 0.6667, 0.3589], ["N", 0.3333, 1.0, 0.3589], ["N", 0.1667, 0.1667, 0.3589], ["N", 0.3333, 0.5, 0.3589], ["N", 0.5, 0.8333, 0.3589], ["N", 0.5, 0.3333, 0.3589], ["N", 0.6667, 0.6667, 0.3589], ["N", 0.8333, 1.0, 0.3589], ["N", 0.6667, 0.1667, 0.3589], ["N", 0.8333, 0.5, 0.3589], ["N", 0.0, 0.8333, 0.3589], ["N", 1.0, 0.3333, 0.3589], ["H", 0.3333, 1.0, 0.3374], ["H", 0.1667, 0.1667, 0.3374], ["H", 0.3333, 0.5, 0.3374], ["H", 0.5, 0.8333, 0.3374], ["H", 0.6667, 0.6667, 0.3374], ["H", 0.6667, 0.1667, 0.3374], ["H", 0.8333, 0.5, 0.3374], ["H", 0.0, 0.8333, 0.3374], ["H", 1.0, 0.3333, 0.3374], ["Ga", 0.0029, 0.4993, 0.0009], ["Ga", 0.1668, 0.8328, 0.9998], ["Ga", 0.0003, 0.9962, 0.9995], ["Ga", 0.1701, 0.3334, 0.9993], ["Ga", 0.3352, 0.6666, 0.0003], ["Ga", 0.3323, 0.1653, 0.9987], ["Ga", 0.501, 0.5029, 0.0001], ["Ga", 0.6693, 0.836, 0.0016], ["Ga", 0.5015, 0.0011, 0.999], ["Ga", 0.6689, 0.3327, 0.0012], ["Ga", 0.8368, 0.6674, 0.9998], ["Ga", 0.8348, 0.1661, 0.0009], ["N", 0.1688, 0.6678, 0.0136], ["N", 0.3339, 0.9998, 0.0131], ["N", 0.1661, 0.1652, 0.0129], ["N", 0.3337, 0.4999, 0.0138], ["N", 0.5, 0.8343, 0.0133], ["N", 0.5001, 0.3338, 0.0123], ["N", 0.67, 0.6675, 0.0131], ["N", 0.8383, 0.0021, 0.0145], ["N", 0.6676, 0.1654, 0.0138], ["N", 0.8355, 0.5007, 0.0138], ["N", 0.0015, 0.8322, 0.0137], ["N", 0.0029, 0.3325, 0.0136], ["Ga", 0.1671, 0.6671, 0.0546], ["Ga", 0.3335, 0.0, 0.0542], ["Ga", 0.1664, 0.1664, 0.0542], ["Ga", 0.333, 0.4998, 0.0547], ["Ga", 0.4997, 0.8337, 0.0546], ["Ga", 0.4995, 0.3331, 0.0542], ["Ga", 0.6674, 0.6667, 0.0546], ["Ga", 0.8348, 0.0007, 0.055], ["Ga", 0.6667, 0.166, 0.0548], ["Ga", 0.834, 0.5005, 0.0548], ["Ga", 0.0004, 0.8334, 0.0547], ["Ga", 0.0007, 0.3331, 0.0547], ["N", 0.0, 0.5, 0.0682], ["N", 0.1667, 0.8333, 0.0682], ["N", 0.0, 0.0, 0.0682], ["N", 0.1667, 0.3333, 0.0682], ["N", 0.3333, 0.6667, 0.0682], ["N", 0.3333, 0.1667, 0.0682], ["N", 0.5, 0.5, 0.0682], ["N", 0.6667, 0.8333, 0.0682], ["N", 0.5, 0.0, 0.0682], ["N", 0.6667, 0.3333, 0.0682], ["N", 0.8333, 0.6667, 0.0682], ["N", 0.8333, 0.1667, 0.0682], ["Ga", 0.0, 0.5, 0.1095], ["Ga", 0.1667, 0.8333, 0.1095], ["Ga", 0.0, 0.0, 0.1095], ["Ga", 0.1667, 0.3333, 0.1095], ["Ga", 0.3333, 0.6667, 0.1095], ["Ga", 0.3333, 0.1667, 0.1095], ["Ga", 0.5, 0.5, 0.1095], ["Ga", 0.6667, 0.8333, 0.1095], ["Ga", 0.5, 0.0, 0.1095], ["Ga", 0.6667, 0.3333, 0.1095], ["Ga", 0.8333, 0.6667, 0.1095], ["Ga", 0.8333, 0.1667, 0.1095], ["N", 0.1667, 0.6667, 0.123], ["N", 0.3333, 1.0, 0.123], ["N", 0.1667, 0.1667, 0.123], ["N", 0.3333, 0.5, 0.123], ["N", 0.5, 0.8333, 0.123], ["N", 0.5, 0.3333, 0.123], ["N", 0.6667, 0.6667, 0.123], ["N", 0.8333, 1.0, 0.123], ["N", 0.6667, 0.1667, 0.123], ["N", 0.8333, 0.5, 0.123], ["N", 0.0, 0.8333, 0.123], ["N", 1.0, 0.3333, 0.123], ["Ga", 0.1667, 0.6667, 0.1642], ["Ga", 0.3333, 1.0, 0.1642], ["Ga", 0.1667, 0.1667, 0.1642], ["Ga", 0.3333, 0.5, 0.1642], ["Ga", 0.5, 0.8333, 0.1642], ["Ga", 0.5, 0.3333, 0.1642], ["Ga", 0.6667, 0.6667, 0.1642], ["Ga", 0.8333, 1.0, 0.1642], ["Ga", 0.6667, 0.1667, 0.1642], ["Ga", 0.8333, 0.5, 0.1642], ["Ga", 0.0, 0.8333, 0.1642], ["Ga", 1.0, 0.3333, 0.1642], ["N", 0.0, 0.5, 0.1777], ["N", 0.1667, 0.8333, 0.1777], ["N", 0.0, 0.0, 0.1777], ["N", 0.1667, 0.3333, 0.1777], ["N", 0.3333, 0.6667, 0.1777], ["N", 0.3333, 0.1667, 0.1777], ["N", 0.5, 0.5, 0.1777], ["N", 0.6667, 0.8333, 0.1777], ["N", 0.5, 0.0, 0.1777], ["N", 0.6667, 0.3333, 0.1777], ["N", 0.8333, 0.6667, 0.1777], ["N", 0.8333, 0.1667, 0.1777], ["Ga", 0.0, 0.5, 0.2189], ["Ga", 0.1667, 0.8333, 0.2189], ["Ga", 0.0, 0.0, 0.2189], ["Ga", 0.1667, 0.3333, 0.2189], ["Ga", 0.3333, 0.6667, 0.2189], ["Ga", 0.3333, 0.1667, 0.2189], ["Ga", 0.5, 0.5, 0.2189], ["Ga", 0.6667, 0.8333, 0.2189], ["Ga", 0.5, 0.0, 0.2189], ["Ga", 0.6667, 0.3333, 0.2189], ["Ga", 0.8333, 0.6667, 0.2189], ["Ga", 0.8333, 0.1667, 0.2189], ["N", 0.1667, 0.6667, 0.2324], ["N", 0.3333, 1.0, 0.2324], ["N", 0.1667, 0.1667, 0.2324], ["N", 0.3333, 0.5, 0.2324], ["N", 0.5, 0.8333, 0.2324], ["N", 0.5, 0.3333, 0.2324], ["N", 0.6667, 0.6667, 0.2324], ["N", 0.8333, 1.0, 0.2324], ["N", 0.6667, 0.1667, 0.2324], ["N", 0.8333, 0.5, 0.2324], ["N", 0.0, 0.8333, 0.2324], ["N", 1.0, 0.3333, 0.2324], ["H", 0.3333, 1.0, 0.2539], ["H", 0.1667, 0.1667, 0.2539], ["H", 0.3333, 0.5, 0.2539], ["H", 0.5, 0.8333, 0.2539], ["H", 0.6667, 0.6667, 0.2539], ["H", 0.6667, 0.1667, 0.2539], ["H", 0.8333, 0.5, 0.2539], ["H", 0.0, 0.8333, 0.2539], ["H", 1.0, 0.3333, 0.2539], ["O", 0.2917, 0.3984, 0.6865], ["Sc", 0.1265, 0.5918, 0.7551], ["O", 0.1096, 0.9669, 0.7399], ["O", 0.0437, 0.5031, 0.6274], ["O", 0.0011, 0.1569, 0.9212], ["O", 0.9737, 0.7885, 0.8916], ["O", 0.0796, 0.1717, 0.6748], ["Nb", 0.8196, 0.9961, 0.9378], ["O", 0.9481, 0.604, 0.6689], ["Sc", 0.6984, 0.2002, 0.6571], ["O", 0.5133, 0.2719, 0.7535], ["O", 0.7012, 0.3471, 0.7998], ["Nb", 0.6774, 0.799, 0.8783], ["O", 0.642, 0.8774, 0.73], ["O", 0.3267, 0.6629, 0.9608], ["O", 0.3567, 0.5495, 0.8397], ["O", 0.1142, 0.9305, 0.8398], ["Nb", 0.9825, 0.8184, 0.9313], ["O", 0.2724, 0.2591, 0.742], ["Sc", 0.3389, 0.0092, 0.9364], ["O", 0.6749, 0.3463, 0.6314], ["O", 0.486, 0.7212, 0.6827], ["O", 0.6234, 0.0104, 0.677], ["Nb", 0.3921, 0.5407, 0.9316], ["O", 0.1272, 0.4377, 0.7297], ["Sc", 0.2975, 0.1216, 0.8357], ["O", 0.4623, 0.32, 0.8483], ["O", 0.8659, 0.9408, 0.8663], ["O", 0.6163, 0.839, 0.6294], ["O", 0.8186, 0.8385, 0.919], ["O", 0.1282, 0.5171, 0.6779], ["Nb", 0.3298, 0.6593, 0.8137], ["O", 0.0294, 0.7097, 0.7723], ["O", 0.8333, 0.3797, 0.7452], ["O", 0.1486, 0.9923, 0.9176], ["O", 0.3015, 0.8252, 0.9151], ["O", 0.2718, 0.116, 0.7932], ["O", 0.6663, 0.5815, 0.6808], ["O", 0.0049, 0.6436, 0.9227], ["O", 0.3655, 0.3744, 0.914], ["Sc", 0.53, 0.3363, 0.8913], ["Sc", 0.2938, 0.0019, 0.655], ["Nb", 0.6438, 0.2542, 0.8361], ["O", 0.6951, 0.3414, 0.9624], ["O", 0.8457, 0.2046, 0.6305], ["O", 0.1506, 0.8138, 0.6285], ["Sc", 0.5382, 0.9571, 0.8237], ["O", 0.8787, 0.2463, 0.6856], ["Nb", 0.3213, 0.3062, 0.6556], ["O", 0.8107, 0.9082, 0.6874], ["O", 0.8399, 0.1689, 0.9612], ["O", 0.178, 0.324, 0.6294], ["O", 0.8439, 0.3431, 0.919], ["O", 0.7155, 0.1402, 0.8375], ["Nb", 0.7591, 0.0524, 0.7116], ["Sc", 0.3193, 0.5855, 0.7085], ["O", 0.9502, 0.9698, 0.628], ["O", 0.4606, 0.0884, 0.835], ["Sc", 0.4948, 0.8988, 0.754], ["Nb", 0.7511, 0.5174, 0.6576], ["O", 0.4791, 0.4958, 0.7922], ["Nb", 0.6683, 0.2511, 0.7638], ["O", 0.8582, 0.6638, 0.9603], ["O", 0.3673, 0.9856, 0.7508], ["O", 0.4671, 0.4387, 0.633], ["O", 0.1947, 0.5169, 0.9181], ["O", 0.3091, 0.1493, 0.9602], ["O", 0.372, 0.1919, 0.6757], ["Nb", 0.9901, 0.7648, 0.74], ["O", 0.8052, 0.7125, 0.7345], ["Sc", 0.0124, 0.3338, 0.9375], ["O", 0.9293, 0.1208, 0.7291], ["Sc", 0.4585, 0.4298, 0.7549], ["O", 0.3246, 0.6967, 0.6307], ["O", 0.6872, 0.4888, 0.9149], ["O", 0.1802, 0.3362, 0.9598], ["O", 0.5025, 0.0299, 0.9606], ["O", 0.4929, 0.5364, 0.9621], ["O", 0.0972, 0.9216, 0.676], ["Nb", 0.2889, 0.0952, 0.7559], ["O", 0.0342, 0.6437, 0.7204], ["O", 0.3192, 0.7136, 0.74], ["O", 0.4877, 0.7995, 0.7922], ["O", 0.2723, 0.1332, 0.628], ["O", 0.497, 0.1655, 0.9126], ["Sc", 0.1959, 0.1931, 0.9323], ["O", 0.4783, 0.5727, 0.7282], ["Nb", 0.9766, 0.9805, 0.6661], ["Sc", 0.5016, 0.5035, 0.8323], ["O", 0.588, 0.8574, 0.8557], ["O", 0.6912, 0.8807, 0.9645], ["O", 0.9841, 0.9671, 0.9603], ["O", 0.2974, 0.819, 0.6726], ["O", 0.6528, 0.6459, 0.8596], ["Sc", 0.6543, 0.7146, 0.7089], ["O", 0.3299, 0.7992, 0.833], ["O", 0.4818, 0.0139, 0.6332], ["O", 0.6937, 0.3506, 0.8691], ["O", 0.1684, 0.5544, 0.7934], ["O", 0.0137, 0.4954, 0.962], ["Sc", 0.029, 0.3299, 0.6523], ["O", 0.2009, 0.1446, 0.8718], ["O", 0.1647, 0.827, 0.96], ["O", 0.6557, 0.1161, 0.7317], ["O", 0.6041, 0.0759, 0.7838], ["O", 0.7, 0.0161, 0.9138], ["Nb", 0.1891, 0.6729, 0.9352], ["Sc", 0.1259, 0.265, 0.7175], ["Nb", 0.1369, 0.6658, 0.6538], ["O", 0.8034, 0.6429, 0.6277], ["Nb", 0.8189, 0.4843, 0.9364], ["O", 0.7351, 0.3655, 0.6832], ["Sc", 0.9207, 0.4385, 0.704], ["Nb", 0.0468, 0.9619, 0.8716], ["O", 0.5214, 0.6784, 0.9089], ["Sc", 0.6571, 0.1598, 0.9335], ["Nb", 0.4906, 0.8404, 0.6547]]}, "structure_after_r2scan": {"lattice_angstrom": [[9.567, 5.524, 0.0], [-9.567, 5.524, 0.0], [0.0, 0.0, 47.453]], "sites_fractional": [["Ga", 0.0035, 0.5013, 0.5901], ["Ga", 0.1652, 0.8329, 0.5896], ["Ga", 0.9969, 0.9989, 0.5902], ["Ga", 0.1687, 0.3338, 0.5906], ["Ga", 0.3329, 0.6711, 0.5919], ["Ga", 0.3266, 0.1642, 0.5901], ["Ga", 0.4972, 0.496, 0.5938], ["Ga", 0.6625, 0.8351, 0.5917], ["Ga", 0.4986, 0.0039, 0.593], ["Ga", 0.6682, 0.337, 0.5928], ["Ga", 0.8314, 0.6669, 0.5902], ["Ga", 0.8355, 0.1715, 0.5918], ["N", 0.1676, 0.6679, 0.5767], ["N", 0.3332, 0.001, 0.5776], ["N", 0.1618, 0.1655, 0.5766], ["N", 0.3357, 0.5038, 0.5789], ["N", 0.498, 0.8381, 0.5778], ["N", 0.4989, 0.3322, 0.5786], ["N", 0.6609, 0.6659, 0.5789], ["N", 0.8297, 0.0014, 0.5782], ["N", 0.6664, 0.1691, 0.5789], ["N", 0.8348, 0.5001, 0.5777], ["N", 0.9979, 0.8329, 0.5772], ["N", 0.0025, 0.3342, 0.5773], ["Ga", 0.1672, 0.6667, 0.5362], ["Ga", 0.3342, 0.0002, 0.5366], ["Ga", 0.1658, 0.1665, 0.5361], ["Ga", 0.3342, 0.5011, 0.5373], ["Ga", 0.4994, 0.8343, 0.537], ["Ga", 0.5004, 0.3336, 0.5372], ["Ga", 0.6649, 0.6663, 0.5372], ["Ga", 0.8324, 0.0003, 0.5369], ["Ga", 0.6663, 0.1668, 0.5374], ["Ga", 0.8334, 0.4995, 0.5367], ["Ga", 0.9998, 0.8332, 0.5363], ["Ga", 0.0003, 0.3332, 0.5365], ["N", 0.0, 0.5, 0.5231], ["N", 0.1667, 0.8333, 0.5231], ["N", 0.0, 0.0, 0.5231], ["N", 0.1667, 0.3333, 0.5231], ["N", 0.3333, 0.6667, 0.5231], ["N", 0.3333, 0.1667, 0.5231], ["N", 0.5, 0.5, 0.5231], ["N", 0.6667, 0.8333, 0.5231], ["N", 0.5, 0.0, 0.5231], ["N", 0.6667, 0.3333, 0.5231], ["N", 0.8333, 0.6667, 0.5231], ["N", 0.8333, 0.1667, 0.5231], ["Ga", 0.0, 0.5, 0.4818], ["Ga", 0.1667, 0.8333, 0.4818], ["Ga", 0.0, 0.0, 0.4818], ["Ga", 0.1667, 0.3333, 0.4818], ["Ga", 0.3333, 0.6667, 0.4818], ["Ga", 0.3333, 0.1667, 0.4818], ["Ga", 0.5, 0.5, 0.4818], ["Ga", 0.6667, 0.8333, 0.4818], ["Ga", 0.5, 0.0, 0.4818], ["Ga", 0.6667, 0.3333, 0.4818], ["Ga", 0.8333, 0.6667, 0.4818], ["Ga", 0.8333, 0.1667, 0.4818], ["N", 0.1667, 0.6667, 0.4683], ["N", 0.3333, 1.0, 0.4683], ["N", 0.1667, 0.1667, 0.4683], ["N", 0.3333, 0.5, 0.4683], ["N", 0.5, 0.8333, 0.4683], ["N", 0.5, 0.3333, 0.4683], ["N", 0.6667, 0.6667, 0.4683], ["N", 0.8333, 1.0, 0.4683], ["N", 0.6667, 0.1667, 0.4683], ["N", 0.8333, 0.5, 0.4683], ["N", 0.0, 0.8333, 0.4683], ["N", 1.0, 0.3333, 0.4683], ["Ga", 0.1667, 0.6667, 0.4271], ["Ga", 0.3333, 1.0, 0.4271], ["Ga", 0.1667, 0.1667, 0.4271], ["Ga", 0.3333, 0.5, 0.4271], ["Ga", 0.5, 0.8333, 0.4271], ["Ga", 0.5, 0.3333, 0.4271], ["Ga", 0.6667, 0.6667, 0.4271], ["Ga", 0.8333, 1.0, 0.4271], ["Ga", 0.6667, 0.1667, 0.4271], ["Ga", 0.8333, 0.5, 0.4271], ["Ga", 0.0, 0.8333, 0.4271], ["Ga", 1.0, 0.3333, 0.4271], ["N", 0.0, 0.5, 0.4136], ["N", 0.1667, 0.8333, 0.4136], ["N", 0.0, 0.0, 0.4136], ["N", 0.1667, 0.3333, 0.4136], ["N", 0.3333, 0.6667, 0.4136], ["N", 0.3333, 0.1667, 0.4136], ["N", 0.5, 0.5, 0.4136], ["N", 0.6667, 0.8333, 0.4136], ["N", 0.5, 0.0, 0.4136], ["N", 0.6667, 0.3333, 0.4136], ["N", 0.8333, 0.6667, 0.4136], ["N", 0.8333, 0.1667, 0.4136], ["Ga", 0.0, 0.5, 0.3723], ["Ga", 0.1667, 0.8333, 0.3723], ["Ga", 0.0, 0.0, 0.3723], ["Ga", 0.1667, 0.3333, 0.3723], ["Ga", 0.3333, 0.6667, 0.3723], ["Ga", 0.3333, 0.1667, 0.3723], ["Ga", 0.5, 0.5, 0.3723], ["Ga", 0.6667, 0.8333, 0.3723], ["Ga", 0.5, 0.0, 0.3723], ["Ga", 0.6667, 0.3333, 0.3723], ["Ga", 0.8333, 0.6667, 0.3723], ["Ga", 0.8333, 0.1667, 0.3723], ["N", 0.1667, 0.6667, 0.3589], ["N", 0.3333, 1.0, 0.3589], ["N", 0.1667, 0.1667, 0.3589], ["N", 0.3333, 0.5, 0.3589], ["N", 0.5, 0.8333, 0.3589], ["N", 0.5, 0.3333, 0.3589], ["N", 0.6667, 0.6667, 0.3589], ["N", 0.8333, 1.0, 0.3589], ["N", 0.6667, 0.1667, 0.3589], ["N", 0.8333, 0.5, 0.3589], ["N", 0.0, 0.8333, 0.3589], ["N", 1.0, 0.3333, 0.3589], ["H", 0.3333, 1.0, 0.3374], ["H", 0.1667, 0.1667, 0.3374], ["H", 0.3333, 0.5, 0.3374], ["H", 0.5, 0.8333, 0.3374], ["H", 0.6667, 0.6667, 0.3374], ["H", 0.6667, 0.1667, 0.3374], ["H", 0.8333, 0.5, 0.3374], ["H", 0.0, 0.8333, 0.3374], ["H", 1.0, 0.3333, 0.3374], ["Ga", 0.003, 0.4986, 0.0008], ["Ga", 0.1667, 0.8321, 0.9997], ["Ga", 0.0003, 0.996, 0.9992], ["Ga", 0.1695, 0.3326, 0.9996], ["Ga", 0.3352, 0.6657, 0.0002], ["Ga", 0.3317, 0.1637, 0.9991], ["Ga", 0.5001, 0.5017, 0.0001], ["Ga", 0.6692, 0.8356, 0.0013], ["Ga", 0.5011, 0.0005, 0.9992], ["Ga", 0.6688, 0.3321, 0.0013], ["Ga", 0.8361, 0.6663, 0.9997], ["Ga", 0.8348, 0.1654, 0.0008], ["N", 0.169, 0.6673, 0.0135], ["N", 0.3335, 0.9985, 0.0132], ["N", 0.1658, 0.1643, 0.013], ["N", 0.3334, 0.4994, 0.0139], ["N", 0.5002, 0.8336, 0.0132], ["N", 0.4999, 0.333, 0.0123], ["N", 0.6695, 0.6669, 0.013], ["N", 0.8383, 0.0013, 0.0142], ["N", 0.6678, 0.165, 0.0138], ["N", 0.8358, 0.5005, 0.0137], ["N", 0.0011, 0.8318, 0.0134], ["N", 0.0025, 0.3318, 0.0137], ["Ga", 0.1672, 0.6672, 0.0546], ["Ga", 0.3333, 0.9998, 0.0543], ["Ga", 0.1662, 0.1662, 0.0542], ["Ga", 0.3329, 0.4998, 0.0548], ["Ga", 0.4997, 0.8337, 0.0545], ["Ga", 0.4994, 0.333, 0.0542], ["Ga", 0.6673, 0.6667, 0.0545], ["Ga", 0.8348, 0.0007, 0.0549], ["Ga", 0.6667, 0.1659, 0.0548], ["Ga", 0.834, 0.5005, 0.0548], ["Ga", 0.0003, 0.8334, 0.0545], ["Ga", 0.0006, 0.333, 0.0547], ["N", 0.0, 0.5, 0.0682], ["N", 0.1667, 0.8333, 0.0682], ["N", 0.0, 0.0, 0.0682], ["N", 0.1667, 0.3333, 0.0682], ["N", 0.3333, 0.6667, 0.0682], ["N", 0.3333, 0.1667, 0.0682], ["N", 0.5, 0.5, 0.0682], ["N", 0.6667, 0.8333, 0.0682], ["N", 0.5, 0.0, 0.0682], ["N", 0.6667, 0.3333, 0.0682], ["N", 0.8333, 0.6667, 0.0682], ["N", 0.8333, 0.1667, 0.0682], ["Ga", 0.0, 0.5, 0.1095], ["Ga", 0.1667, 0.8333, 0.1095], ["Ga", 0.0, 0.0, 0.1095], ["Ga", 0.1667, 0.3333, 0.1095], ["Ga", 0.3333, 0.6667, 0.1095], ["Ga", 0.3333, 0.1667, 0.1095], ["Ga", 0.5, 0.5, 0.1095], ["Ga", 0.6667, 0.8333, 0.1095], ["Ga", 0.5, 0.0, 0.1095], ["Ga", 0.6667, 0.3333, 0.1095], ["Ga", 0.8333, 0.6667, 0.1095], ["Ga", 0.8333, 0.1667, 0.1095], ["N", 0.1667, 0.6667, 0.123], ["N", 0.3333, 1.0, 0.123], ["N", 0.1667, 0.1667, 0.123], ["N", 0.3333, 0.5, 0.123], ["N", 0.5, 0.8333, 0.123], ["N", 0.5, 0.3333, 0.123], ["N", 0.6667, 0.6667, 0.123], ["N", 0.8333, 1.0, 0.123], ["N", 0.6667, 0.1667, 0.123], ["N", 0.8333, 0.5, 0.123], ["N", 0.0, 0.8333, 0.123], ["N", 1.0, 0.3333, 0.123], ["Ga", 0.1667, 0.6667, 0.1642], ["Ga", 0.3333, 1.0, 0.1642], ["Ga", 0.1667, 0.1667, 0.1642], ["Ga", 0.3333, 0.5, 0.1642], ["Ga", 0.5, 0.8333, 0.1642], ["Ga", 0.5, 0.3333, 0.1642], ["Ga", 0.6667, 0.6667, 0.1642], ["Ga", 0.8333, 1.0, 0.1642], ["Ga", 0.6667, 0.1667, 0.1642], ["Ga", 0.8333, 0.5, 0.1642], ["Ga", 0.0, 0.8333, 0.1642], ["Ga", 1.0, 0.3333, 0.1642], ["N", 0.0, 0.5, 0.1777], ["N", 0.1667, 0.8333, 0.1777], ["N", 0.0, 0.0, 0.1777], ["N", 0.1667, 0.3333, 0.1777], ["N", 0.3333, 0.6667, 0.1777], ["N", 0.3333, 0.1667, 0.1777], ["N", 0.5, 0.5, 0.1777], ["N", 0.6667, 0.8333, 0.1777], ["N", 0.5, 0.0, 0.1777], ["N", 0.6667, 0.3333, 0.1777], ["N", 0.8333, 0.6667, 0.1777], ["N", 0.8333, 0.1667, 0.1777], ["Ga", 0.0, 0.5, 0.2189], ["Ga", 0.1667, 0.8333, 0.2189], ["Ga", 0.0, 0.0, 0.2189], ["Ga", 0.1667, 0.3333, 0.2189], ["Ga", 0.3333, 0.6667, 0.2189], ["Ga", 0.3333, 0.1667, 0.2189], ["Ga", 0.5, 0.5, 0.2189], ["Ga", 0.6667, 0.8333, 0.2189], ["Ga", 0.5, 0.0, 0.2189], ["Ga", 0.6667, 0.3333, 0.2189], ["Ga", 0.8333, 0.6667, 0.2189], ["Ga", 0.8333, 0.1667, 0.2189], ["N", 0.1667, 0.6667, 0.2324], ["N", 0.3333, 1.0, 0.2324], ["N", 0.1667, 0.1667, 0.2324], ["N", 0.3333, 0.5, 0.2324], ["N", 0.5, 0.8333, 0.2324], ["N", 0.5, 0.3333, 0.2324], ["N", 0.6667, 0.6667, 0.2324], ["N", 0.8333, 1.0, 0.2324], ["N", 0.6667, 0.1667, 0.2324], ["N", 0.8333, 0.5, 0.2324], ["N", 0.0, 0.8333, 0.2324], ["N", 1.0, 0.3333, 0.2324], ["H", 0.3333, 1.0, 0.2539], ["H", 0.1667, 0.1667, 0.2539], ["H", 0.3333, 0.5, 0.2539], ["H", 0.5, 0.8333, 0.2539], ["H", 0.6667, 0.6667, 0.2539], ["H", 0.6667, 0.1667, 0.2539], ["H", 0.8333, 0.5, 0.2539], ["H", 0.0, 0.8333, 0.2539], ["H", 1.0, 0.3333, 0.2539], ["O", 0.2941, 0.3924, 0.6868], ["Sc", 0.1024, 0.5512, 0.7581], ["O", 0.1188, 0.9346, 0.7396], ["O", 0.0438, 0.5086, 0.6283], ["O", 0.997, 0.1539, 0.9207], ["O", 0.969, 0.7777, 0.8928], ["O", 0.0934, 0.1635, 0.6739], ["Nb", 0.8157, 0.9941, 0.9371], ["O", 0.9672, 0.6355, 0.6676], ["Sc", 0.7061, 0.1971, 0.6563], ["O", 0.5404, 0.2628, 0.753], ["O", 0.6898, 0.3228, 0.8043], ["Nb", 0.6841, 0.7703, 0.8778], ["O", 0.6402, 0.8795, 0.7304], ["O", 0.3266, 0.6593, 0.9609], ["O", 0.3695, 0.5195, 0.8377], ["O", 0.1222, 0.9076, 0.8409], ["Nb", 0.9817, 0.8151, 0.9315], ["O", 0.2898, 0.2376, 0.7389], ["Sc", 0.3371, 0.0045, 0.9365], ["O", 0.6842, 0.3479, 0.632], ["O", 0.4874, 0.7157, 0.6834], ["O", 0.6339, 0.0082, 0.6775], ["Nb", 0.3887, 0.5295, 0.9314], ["O", 0.1163, 0.4101, 0.7288], ["Sc", 0.2989, 0.1004, 0.8337], ["O", 0.4689, 0.297, 0.8474], ["O", 0.8686, 0.9166, 0.8641], ["O", 0.625, 0.839, 0.6299], ["O", 0.8174, 0.8369, 0.9184], ["O", 0.1525, 0.5306, 0.6767], ["Nb", 0.3265, 0.6316, 0.8157], ["O", 0.023, 0.6847, 0.7725], ["O", 0.867, 0.3785, 0.7576], ["O", 0.1483, 0.9888, 0.9159], ["O", 0.3003, 0.821, 0.9153], ["O", 0.2839, 0.0895, 0.791], ["O", 0.673, 0.5709, 0.6816], ["O", 0.0056, 0.6385, 0.9232], ["O", 0.3567, 0.3604, 0.9146], ["Sc", 0.527, 0.3305, 0.8916], ["Sc", 0.3096, 0.0075, 0.6546], ["Nb", 0.636, 0.2282, 0.8395], ["O", 0.6952, 0.3399, 0.9627], ["O", 0.8542, 0.2089, 0.6302], ["O", 0.1707, 0.8251, 0.6281], ["Sc", 0.5371, 0.9313, 0.8255], ["O", 0.8951, 0.2293, 0.6854], ["Nb", 0.3272, 0.305, 0.655], ["O", 0.8158, 0.8967, 0.6873], ["O", 0.84, 0.167, 0.9614], ["O", 0.1792, 0.3249, 0.6295], ["O", 0.8438, 0.341, 0.9194], ["O", 0.7093, 0.1139, 0.8389], ["Nb", 0.7738, 0.0441, 0.7108], ["Sc", 0.3126, 0.5717, 0.7083], ["O", 0.9594, 0.9653, 0.6281], ["O", 0.455, 0.0578, 0.8361], ["Sc", 0.4768, 0.8579, 0.7547], ["Nb", 0.7698, 0.5205, 0.6583], ["O", 0.4939, 0.4679, 0.7889], ["Nb", 0.6819, 0.2355, 0.7677], ["O", 0.8578, 0.6634, 0.9603], ["O", 0.3911, 0.9801, 0.7454], ["O", 0.4665, 0.4407, 0.6323], ["O", 0.1944, 0.5114, 0.9181], ["O", 0.3043, 0.1408, 0.9609], ["O", 0.3881, 0.1986, 0.6749], ["Nb", 0.982, 0.7327, 0.7395], ["O", 0.7995, 0.6928, 0.7353], ["Sc", 0.0114, 0.3306, 0.9374], ["O", 0.9431, 0.0969, 0.7277], ["Sc", 0.4782, 0.4144, 0.7509], ["O", 0.3368, 0.7018, 0.6306], ["O", 0.6866, 0.4849, 0.9149], ["O", 0.1759, 0.3303, 0.9603], ["O", 0.5005, 0.0264, 0.9608], ["O", 0.489, 0.5263, 0.962], ["O", 0.1139, 0.924, 0.6759], ["Nb", 0.2963, 0.0722, 0.7531], ["O", 0.0057, 0.5951, 0.7214], ["O", 0.301, 0.6859, 0.7417], ["O", 0.4792, 0.7732, 0.7938], ["O", 0.2799, 0.1367, 0.6278], ["O", 0.4922, 0.1623, 0.9136], ["Sc", 0.1859, 0.181, 0.9343], ["O", 0.4794, 0.5638, 0.7282], ["Nb", 0.9859, 0.9727, 0.6661], ["Sc", 0.5179, 0.4798, 0.8287], ["O", 0.5932, 0.8298, 0.8561], ["O", 0.6913, 0.8761, 0.9641], ["O", 0.99, 0.9726, 0.9595], ["O", 0.312, 0.8286, 0.6726], ["O", 0.6569, 0.6153, 0.8594], ["Sc", 0.654, 0.7055, 0.7085], ["O", 0.3329, 0.769, 0.837], ["O", 0.4968, 0.0194, 0.6332], ["O", 0.6887, 0.3249, 0.8726], ["O", 0.1631, 0.53, 0.7959], ["O", 0.0144, 0.4929, 0.9622], ["Sc", 0.039, 0.3411, 0.6527], ["O", 0.1989, 0.1348, 0.8679], ["O", 0.1626, 0.8243, 0.9599], ["O", 0.7221, 0.1654, 0.7292], ["O", 0.609, 0.053, 0.7823], ["O", 0.6968, 0.0195, 0.9147], ["Nb", 0.1895, 0.6682, 0.9353], ["Sc", 0.1364, 0.2486, 0.7159], ["Nb", 0.1452, 0.6738, 0.6547], ["O", 0.7999, 0.6373, 0.6277], ["Nb", 0.8194, 0.4816, 0.9364], ["O", 0.7668, 0.3689, 0.6826], ["Sc", 0.8936, 0.3704, 0.7139], ["Nb", 0.0528, 0.9511, 0.8709], ["O", 0.5224, 0.6598, 0.9082], ["Sc", 0.6548, 0.1598, 0.9341], ["Nb", 0.4974, 0.8377, 0.6552]]}, "definitions": "The barrier for holes is the channel's valence edge less the insulator's, and that for electrons is the insulator's conduction edge less the channel's. By our own rule, the glass's valence edge passes over one filled level for every 20 anions, which in oxides usually puts it 0.2 to 0.7 eV under the highest, and with nitrogen can put it further. Its conduction edge passes over up to as many empty levels that are spread over fewer than ten atoms.", "run_times": ["r²SCAN and HSE06 on the channel's crystal (4 atoms): 11 s on 16 vCPUs (Intel Xeon).", "melt, quench and vibrations of the glass with PET-MAD, 6 runs (102 atoms): 2,188 to 2,890 s each on 4 vCPUs (AMD EPYC).", "r²SCAN relaxation of the glass in the DFT code, 6 runs (102 atoms): 242 to 482 s each on 16 vCPUs (AMD EPYC).", "levels of the glass in the DFT code, once with HSE06 and twice with dielectric-dependent PBE0, 6 runs (102 atoms): 262 to 445 s each on 16 vCPUs (AMD EPYC, Intel Xeon).", "melt and quench of the insulator on the channel with PET-MAD, 10 runs (285 atoms): 1,416 to 2,450 s each on 16 vCPUs (AMD EPYC).", "r²SCAN relaxation of the stack in the DFT code, 10 runs (375 atoms): 530 to 1,144 s each on 16 vCPUs (AMD EPYC, Intel Xeon)."]}